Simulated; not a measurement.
{"material": "amorphous Zr₀.₉Al₀.₁O₁.₉₅ on Si", "family": "amorphous insulators on silicon, germanium and other cubic channels", "design": {"channel": "Si", "host": "Zr", "guest": "Al", "share": 0.1, "nitrogen": 0}, "what": "one periodic stack of amorphous Zr₀.₉Al₀.₁O₁.₉₅ and Si(001), with two interfaces", "formula": "Al4Zr34O90Si88", "method": "A stack is periodic, with two abrupt interfaces on Si(001), and has no native oxide, interlayer, hydrogen or fixed charge. The insulator has just enough extra anions to take the electrons of the faces' cut bonds. The insulator was melted and quenched between the faces by the learned potential PET-MAD, with every mass set to 25 u, under restraints that keep the channel whole, its back bonds free of anions, the anions apart and the film unpolarised. Then r²SCAN relaxed it for up to about eight steps at one k-point, with the channel's inner planes held, and lined up the two sides by the potentials at their atoms. The insulator's edges are medians over 6 cells of the glass alone, which PET-MAD quenched and r²SCAN relaxed. They are from PBE0 with 1/ε∞ of exact exchange, in one snapshot of PET-MAD's zero-point and 300 K vibrations. The channel's edges are HSE06's at r²SCAN's lattice, with the valence edge raised as spin–orbit coupling raises r²SCAN's. The code is our DFT code, but for the channel's lattice and spin–orbit shift and the glass's ε∞, which are VASP's.", "check_against_measurements": {"summary": "This method failed its check, against internal photoemission from one group on 12 channels and photoemission from seven groups on silicon. Between channels, a change in the insulator's conduction edge over the channel's valence edge was 0.68 eV off (root mean square), where 0.5 was allowed and predicting no change gives 0.70. A change of insulator was 0.69 eV off for electrons, against 0.64, and 0.87 for holes, against 0.92. Without silica, both were about twice as far off as predicting no change. Against internal photoemission, the conduction edges of insulators other than silica lay 0.5 eV too low on silicon, on average, and 0.5 eV too high on germanium. Barriers for holes were 0.7 eV too high on average, and Al₂O₃'s and HfO₂'s on silicon 0.9 to 2.3 eV too high. Nine of the alloy channels weren't compared, SiGe among them. The channel's gap, which the barrier for electrons subtracts, is unchecked, as are the density, the permittivity and the bonds.", "properties": {}}, "caveats": ["The potential feels no long-range field, and it sets where the ions near the interface end up, and so the interface's dipole. Melting eight pairs again in r²SCAN moved their mean barriers by up to 0.7 eV, and the standard errors leave that out.", "A stack has a gap if r²SCAN gives it over 0.3 eV at its one k-point. The others are averaged in, and the mean is unsound if they are the majority.", "By our own rule, a cell is partly crystallised if its cations' strongest Bragg peak is over half a perfect crystal's. Glassy ones have 0.15 to 0.4 of it, and some lie between.", "The hybrid's gaps of these glasses can miss those of real films by about 2 eV either way. Silica's is 9.9 eV against a measured 8.9 (Afanas'ev and Stesmans, 2000)."], "why_null": "On silicon, melts by this potential put the conduction edges of Al₂O₃, AlN and ZrO₂ 0.9 to 1.7 eV below those from internal photoemission, so such melts' barriers are left null where the cations are mostly Al or mostly Zr.", "against_photoemission": "This very pair wasn't compared. In the check's ZrO₂ on Si, the insulator's conduction edge over the channel's valence edge is 0.57 eV below the median of 3 series of measurements (whose values span 1.0 eV), and the barrier for holes is 0.30 eV above the median of 3 series of measurements (whose values span 0.6 eV). This design may miss by another amount.", "this_stack": {"electron_barrier_ev": null, "hole_barrier_ev": null, "r2scan_gap_at_one_k_point_ev": 1.189}, "mean_of_all_stacks": {"electron_barrier_ev": null, "hole_barrier_ev": null, "percent_with_a_gap": 100.0}, "partly_crystallised": false, "strongest_bragg_peak_of_the_cations": 0.392, "mean_atom_of_the_channel_faces": {"bonds_to_insulator_anions": 2.062, "bonds_to_insulator_cations": 0.0, "bonds_along_the_face": 0.0, "share_with_under_four_bonds": 0.0}, "largest_force_left_ev_angstrom": 0.068, "quench_ps": 13.8, "structure_from_learned_potential": {"lattice_angstrom": [[10.88, 0.0, 0.0], [0.0, 10.88, 0.0], [0.0, 0.0, 29.941]], "sites_fractional": [["Si", 0.9875, 0.9727, 0.4496], ["Si", 0.2869, 0.2702, 0.4519], ["Si", 0.0373, 0.5161, 0.4569], ["Si", 0.2386, 0.7281, 0.4572], ["Si", 0.532, 0.0171, 0.4588], ["Si", 0.7421, 0.2262, 0.4614], ["Si", 0.4871, 0.4787, 0.4572], ["Si", 0.7791, 0.7717, 0.4535], ["Si", 0.1365, 0.3753, 0.409], ["Si", 0.3907, 0.1232, 0.4097], ["Si", 0.1331, 0.866, 0.408], ["Si", 0.381, 0.6224, 0.4112], ["Si", 0.6327, 0.3695, 0.4136], ["Si", 0.878, 0.1249, 0.4103], ["Si", 0.6306, 0.8749, 0.4103], ["Si", 0.8847, 0.6202, 0.412], ["Si", 0.0025, 0.2525, 0.365], ["Si", 0.255, 0.001, 0.365], ["Si", 0.0012, 0.7474, 0.3633], ["Si", 0.2549, 0.5031, 0.3632], ["Si", 0.5076, 0.2524, 0.3639], ["Si", 0.7511, 0.003, 0.3637], ["Si", 0.5011, 0.7513, 0.3652], ["Si", 0.753, 0.499, 0.3664], ["Si", 0.125, 0.125, 0.3179], ["Si", 0.375, 0.375, 0.3179], ["Si", 0.125, 0.625, 0.3179], ["Si", 0.375, 0.875, 0.3179], ["Si", 0.625, 0.125, 0.3179], ["Si", 0.875, 0.375, 0.3179], ["Si", 0.625, 0.625, 0.3179], ["Si", 0.875, 0.875, 0.3179], ["Si", 0.0, 0.0, 0.2725], ["Si", 0.25, 0.25, 0.2725], ["Si", 0.0, 0.5, 0.2725], ["Si", 0.25, 0.75, 0.2725], ["Si", 0.5, 0.0, 0.2725], ["Si", 0.75, 0.25, 0.2725], ["Si", 0.5, 0.5, 0.2725], ["Si", 0.75, 0.75, 0.2725], ["Si", 0.125, 0.375, 0.2271], ["Si", 0.375, 0.125, 0.2271], ["Si", 0.125, 0.875, 0.2271], ["Si", 0.375, 0.625, 0.2271], ["Si", 0.625, 0.375, 0.2271], ["Si", 0.875, 0.125, 0.2271], ["Si", 0.625, 0.875, 0.2271], ["Si", 0.875, 0.625, 0.2271], ["Si", 0.0, 0.25, 0.1817], ["Si", 0.25, 0.0, 0.1817], ["Si", 0.0, 0.75, 0.1817], ["Si", 0.25, 0.5, 0.1817], ["Si", 0.5, 0.25, 0.1817], ["Si", 0.75, 0.0, 0.1817], ["Si", 0.5, 0.75, 0.1817], ["Si", 0.75, 0.5, 0.1817], ["Si", 0.125, 0.125, 0.1363], ["Si", 0.375, 0.375, 0.1363], ["Si", 0.125, 0.625, 0.1363], ["Si", 0.375, 0.875, 0.1363], ["Si", 0.625, 0.125, 0.1363], ["Si", 0.875, 0.375, 0.1363], ["Si", 0.625, 0.625, 0.1363], ["Si", 0.875, 0.875, 0.1363], ["Si", 0.9946, 0.0049, 0.0901], ["Si", 0.248, 0.253, 0.0905], ["Si", 0.9987, 0.4977, 0.0907], ["Si", 0.2487, 0.7543, 0.0913], ["Si", 0.4998, 0.9982, 0.092], ["Si", 0.7494, 0.2546, 0.0881], ["Si", 0.5014, 0.4999, 0.0888], ["Si", 0.7493, 0.7506, 0.0903], ["Si", 0.1236, 0.3758, 0.0434], ["Si", 0.3772, 0.1268, 0.0489], ["Si", 0.1172, 0.8761, 0.047], ["Si", 0.3788, 0.6347, 0.046], ["Si", 0.6271, 0.3815, 0.0396], ["Si", 0.8756, 0.1299, 0.0413], ["Si", 0.6221, 0.8753, 0.0453], ["Si", 0.8703, 0.6198, 0.0457], ["Si", 0.9804, 0.2769, 0.9943], ["Si", 0.2511, 0.9996, 0.0065], ["Si", 0.0147, 0.725, 0.0035], ["Si", 0.2323, 0.5301, 0.0048], ["Si", 0.5165, 0.2273, 0.0005], ["Si", 0.7258, 0.0179, 0.0008], ["Si", 0.5209, 0.7343, 0.9969], ["Si", 0.7504, 0.5134, 0.9919], ["Zr", 0.5531, 0.816, 0.7394], ["O", 0.4248, 0.9175, 0.7642], ["Zr", 0.357, 0.4158, 0.9036], ["O", 0.7198, 0.808, 0.88], ["O", 0.4712, 0.6612, 0.779], ["O", 0.7222, 0.3255, 0.6171], ["Zr", 0.4323, 0.0729, 0.6688], ["Zr", 0.6361, 0.4174, 0.833], ["O", 0.1441, 0.4384, 0.665], ["O", 0.458, 0.2605, 0.9519], ["O", 0.8324, 0.0793, 0.8783], ["O", 0.8855, 0.5763, 0.6781], ["O", 0.5972, 0.1564, 0.6412], ["O", 0.9628, 0.7772, 0.8463], ["O", 0.032, 0.1741, 0.7246], ["Zr", 0.3231, 0.9971, 0.8132], ["O", 0.7656, 0.3348, 0.8759], ["O", 0.3029, 0.7896, 0.5006], ["Zr", 0.9269, 0.3444, 0.5512], ["O", 0.2606, 0.4788, 0.8521], ["O", 0.3287, 0.0262, 0.8926], ["Zr", 0.466, 0.1562, 0.8918], ["O", 0.8459, 0.7074, 0.7477], ["O", 0.7225, 0.7321, 0.5014], ["O", 0.5103, 0.337, 0.8734], ["O", 0.2382, 0.1, 0.7641], ["O", 0.977, 0.9291, 0.7222], ["Zr", 0.7869, 0.5031, 0.6269], ["Zr", 0.0555, 0.7325, 0.9005], ["Zr", 0.6331, 0.2857, 0.74], ["O", 0.5263, 0.9096, 0.6798], ["Al", 0.8968, 0.0447, 0.6056], ["O", 0.8787, 0.3892, 0.9808], ["O", 0.3417, 0.6165, 0.6894], ["O", 0.2424, 0.1927, 0.4943], ["Zr", 0.0682, 0.1614, 0.7924], ["O", 0.6404, 0.1164, 0.4791], ["O", 0.5868, 0.0319, 0.893], ["Zr", 0.1351, 0.1189, 0.5396], ["O", 0.7814, 0.7204, 0.6227], ["O", 0.1282, 0.3078, 0.5616], ["O", 0.4161, 0.1519, 0.8227], ["O", 0.7045, 0.5905, 0.8478], ["Zr", 0.6537, 0.6182, 0.5455], ["Zr", 0.4356, 0.6323, 0.63], ["O", 0.6305, 0.6304, 0.9827], ["O", 0.9107, 0.5475, 0.8065], ["O", 0.1751, 0.3139, 0.7963], ["O", 0.3717, 0.4627, 0.611], ["O", 0.2412, 0.9975, 0.5686], ["O", 0.2652, 0.2533, 0.8969], ["O", 0.9784, 0.2884, 0.8428], ["O", 0.4912, 0.9808, 0.5976], ["O", 0.1353, 0.6245, 0.472], ["Zr", 0.5282, 0.3362, 0.6169], ["O", 0.8052, 0.3452, 0.7], ["O", 0.9537, 0.7517, 0.9549], ["O", 0.3019, 0.4809, 0.9608], ["O", 0.3606, 0.827, 0.8447], ["Zr", 0.5945, 0.087, 0.5572], ["O", 0.0515, 0.0209, 0.4943], ["O", 0.7113, 0.2615, 0.8018], ["Al", 0.735, 0.9697, 0.8997], ["O", 0.023, 0.5264, 0.886], ["Zr", 0.3638, 0.8692, 0.5577], ["Zr", 0.6359, 0.6612, 0.9077], ["O", 0.677, 0.4817, 0.7624], ["O", 0.9439, 0.3937, 0.6177], ["O", 0.7029, 0.8716, 0.7804], ["Zr", 0.9985, 0.3163, 0.6807], ["O", 0.8812, 0.8761, 0.4656], ["O", 0.7669, 0.9491, 0.9564], ["O", 0.1788, 0.0906, 0.9723], ["O", 0.3818, 0.3769, 0.4699], ["O", 0.2376, 0.6872, 0.8943], ["O", 0.3362, 0.9006, 0.9801], ["O", 0.1283, 0.6307, 0.9877], ["O", 0.4926, 0.7627, 0.9421], ["O", 0.5271, 0.2483, 0.5576], ["O", 0.0852, 0.7101, 0.6941], ["O", 0.9918, 0.4423, 0.5005], ["O", 0.5636, 0.67, 0.6906], ["Zr", 0.813, 0.7242, 0.8172], ["O", 0.3179, 0.7415, 0.6013], ["Zr", 0.1488, 0.1117, 0.9072], ["O", 0.466, 0.1823, 0.7249], ["O", 0.7157, 0.1304, 0.7169], ["Zr", 0.1756, 0.5666, 0.7154], ["Zr", 0.3429, 0.2654, 0.7689], ["O", 0.8055, 0.5138, 0.5596], ["Zr", 0.8148, 0.9922, 0.7442], ["O", 0.1409, 0.0514, 0.8402], ["Al", 0.8288, 0.1984, 0.8401], ["Zr", 0.6551, 0.8602, 0.6295], ["Zr", 0.4788, 0.5249, 0.7296], ["Zr", 0.3407, 0.6448, 0.8313], ["O", 0.5428, 0.5336, 0.5039], ["O", 0.5969, 0.5249, 0.6074], ["O", 0.0269, 0.4393, 0.7407], ["O", 0.369, 0.2289, 0.6331], ["Zr", 0.8519, 0.5203, 0.742], ["O", 0.1891, 0.6068, 0.7868], ["O", 0.7573, 0.8832, 0.6879], ["O", 0.5563, 0.3948, 0.6883], ["O", 0.5526, 0.7477, 0.5837], ["O", 0.6229, 0.1244, 0.9897], ["O", 0.12, 0.2015, 0.646], ["O", 0.9866, 0.9286, 0.6329], ["Al", 0.7446, 0.2108, 0.6604], ["Zr", 0.0828, 0.4671, 0.8189], ["O", 0.4926, 0.9758, 0.5104], ["O", 0.4782, 0.5771, 0.8778], ["Zr", 0.2259, 0.3399, 0.6166], ["O", 0.8881, 0.0986, 0.7935], ["O", 0.7939, 0.2722, 0.509], ["Zr", 0.9155, 0.7707, 0.6782], ["O", 0.139, 0.8981, 0.914], ["O", 0.8874, 0.144, 0.6526], ["O", 0.0154, 0.2521, 0.9397], ["O", 0.955, 0.1458, 0.5649], ["O", 0.2652, 0.001, 0.6747], ["Zr", 0.9078, 0.3975, 0.9093], ["O", 0.7453, 0.9937, 0.5904], ["Zr", 0.3224, 0.8469, 0.9151], ["O", 0.4968, 0.3735, 0.7839], ["O", 0.7678, 0.5301, 0.9348], ["O", 0.3166, 0.426, 0.735], ["Zr", 0.0905, 0.0346, 0.679]]}, "structure_after_r2scan": {"lattice_angstrom": [[10.88, 0.0, 0.0], [0.0, 10.88, 0.0], [0.0, 0.0, 29.941]], "sites_fractional": [["Si", 0.9852, 0.9732, 0.4485], ["Si", 0.2847, 0.2708, 0.4514], ["Si", 0.0352, 0.5181, 0.4555], ["Si", 0.236, 0.7285, 0.4559], ["Si", 0.5288, 0.0177, 0.4573], ["Si", 0.7387, 0.2267, 0.4599], ["Si", 0.4839, 0.4789, 0.4553], ["Si", 0.7781, 0.7731, 0.4525], ["Si", 0.1341, 0.3752, 0.409], ["Si", 0.3875, 0.1234, 0.4096], ["Si", 0.1314, 0.8673, 0.4077], ["Si", 0.379, 0.6236, 0.4106], ["Si", 0.6308, 0.3702, 0.4131], ["Si", 0.8765, 0.1258, 0.4101], ["Si", 0.6285, 0.8748, 0.41], ["Si", 0.8829, 0.621, 0.4116], ["Si", 0.0017, 0.2524, 0.3645], ["Si", 0.2539, 0.0006, 0.3645], ["Si", 0.0006, 0.7475, 0.363], ["Si", 0.2537, 0.5023, 0.363], ["Si", 0.5062, 0.2516, 0.3635], ["Si", 0.7502, 0.0028, 0.3635], ["Si", 0.5003, 0.7509, 0.3645], ["Si", 0.7523, 0.4991, 0.3658], ["Si", 0.125, 0.125, 0.3179], ["Si", 0.375, 0.375, 0.3179], ["Si", 0.125, 0.625, 0.3179], ["Si", 0.375, 0.875, 0.3179], ["Si", 0.625, 0.125, 0.3179], ["Si", 0.875, 0.375, 0.3179], ["Si", 0.625, 0.625, 0.3179], ["Si", 0.875, 0.875, 0.3179], ["Si", 0.0, 0.0, 0.2725], ["Si", 0.25, 0.25, 0.2725], ["Si", 0.0, 0.5, 0.2725], ["Si", 0.25, 0.75, 0.2725], ["Si", 0.5, 0.0, 0.2725], ["Si", 0.75, 0.25, 0.2725], ["Si", 0.5, 0.5, 0.2725], ["Si", 0.75, 0.75, 0.2725], ["Si", 0.125, 0.375, 0.2271], ["Si", 0.375, 0.125, 0.2271], ["Si", 0.125, 0.875, 0.2271], ["Si", 0.375, 0.625, 0.2271], ["Si", 0.625, 0.375, 0.2271], ["Si", 0.875, 0.125, 0.2271], ["Si", 0.625, 0.875, 0.2271], ["Si", 0.875, 0.625, 0.2271], ["Si", 0.0, 0.25, 0.1817], ["Si", 0.25, 0.0, 0.1817], ["Si", 0.0, 0.75, 0.1817], ["Si", 0.25, 0.5, 0.1817], ["Si", 0.5, 0.25, 0.1817], ["Si", 0.75, 0.0, 0.1817], ["Si", 0.5, 0.75, 0.1817], ["Si", 0.75, 0.5, 0.1817], ["Si", 0.125, 0.125, 0.1363], ["Si", 0.375, 0.375, 0.1363], ["Si", 0.125, 0.625, 0.1363], ["Si", 0.375, 0.875, 0.1363], ["Si", 0.625, 0.125, 0.1363], ["Si", 0.875, 0.375, 0.1363], ["Si", 0.625, 0.625, 0.1363], ["Si", 0.875, 0.875, 0.1363], ["Si", 0.994, 0.005, 0.0901], ["Si", 0.2473, 0.253, 0.0903], ["Si", 0.9975, 0.4973, 0.0904], ["Si", 0.2476, 0.7547, 0.0913], ["Si", 0.4985, 0.9988, 0.0919], ["Si", 0.748, 0.2548, 0.0878], ["Si", 0.5001, 0.5005, 0.0887], ["Si", 0.7476, 0.7511, 0.0901], ["Si", 0.1211, 0.3745, 0.0425], ["Si", 0.3749, 0.1259, 0.048], ["Si", 0.1144, 0.8747, 0.0467], ["Si", 0.3751, 0.6334, 0.0455], ["Si", 0.6226, 0.3801, 0.0387], ["Si", 0.8722, 0.1276, 0.0409], ["Si", 0.6192, 0.875, 0.0446], ["Si", 0.8675, 0.6189, 0.0455], ["Si", 0.9743, 0.2754, 0.9947], ["Si", 0.2482, 0.9975, 0.0064], ["Si", 0.0121, 0.7232, 0.0035], ["Si", 0.2286, 0.5294, 0.0041], ["Si", 0.5135, 0.2245, 0.9993], ["Si", 0.7222, 0.0174, 1.0], ["Si", 0.5169, 0.733, 0.9968], ["Si", 0.7468, 0.5125, 0.9919], ["Zr", 0.5383, 0.8148, 0.7389], ["O", 0.4095, 0.915, 0.7632], ["Zr", 0.3465, 0.4098, 0.9029], ["O", 0.7117, 0.8052, 0.8796], ["O", 0.459, 0.6595, 0.7777], ["O", 0.7133, 0.3275, 0.6164], ["Zr", 0.423, 0.0721, 0.6663], ["Zr", 0.6229, 0.4158, 0.8326], ["O", 0.1339, 0.4388, 0.6642], ["O", 0.4514, 0.2552, 0.9506], ["O", 0.8197, 0.0774, 0.8764], ["O", 0.8735, 0.576, 0.6778], ["O", 0.5884, 0.1599, 0.6408], ["O", 0.9535, 0.7725, 0.8464], ["O", 0.0229, 0.1758, 0.7236], ["Zr", 0.3083, 0.9931, 0.813], ["O", 0.7536, 0.3329, 0.8748], ["O", 0.2993, 0.7902, 0.4997], ["Zr", 0.9216, 0.3476, 0.5495], ["O", 0.2499, 0.4747, 0.8514], ["O", 0.3179, 0.0216, 0.891], ["Zr", 0.4559, 0.1506, 0.8909], ["O", 0.8371, 0.7072, 0.747], ["O", 0.7197, 0.7323, 0.5003], ["O", 0.4978, 0.3311, 0.8715], ["O", 0.2251, 0.0972, 0.7635], ["O", 0.9671, 0.9305, 0.7217], ["Zr", 0.779, 0.5042, 0.6256], ["Zr", 0.0472, 0.7275, 0.9009], ["Zr", 0.6207, 0.2835, 0.7391], ["O", 0.5164, 0.9079, 0.6781], ["Al", 0.8904, 0.0477, 0.604], ["O", 0.8726, 0.3869, 0.9803], ["O", 0.3306, 0.6135, 0.6885], ["O", 0.2411, 0.1954, 0.4947], ["Zr", 0.0559, 0.1592, 0.7919], ["O", 0.6366, 0.1174, 0.4778], ["O", 0.5754, 0.0251, 0.8918], ["Zr", 0.131, 0.12, 0.5385], ["O", 0.7752, 0.7243, 0.6222], ["O", 0.1211, 0.3116, 0.5608], ["O", 0.4048, 0.1463, 0.8214], ["O", 0.6958, 0.5881, 0.8474], ["Zr", 0.647, 0.621, 0.5437], ["Zr", 0.4276, 0.6334, 0.6297], ["O", 0.6278, 0.6308, 0.9817], ["O", 0.9008, 0.5472, 0.8055], ["O", 0.1637, 0.3114, 0.7956], ["O", 0.3638, 0.4643, 0.6101], ["O", 0.2369, 0.9981, 0.5676], ["O", 0.2538, 0.2487, 0.8962], ["O", 0.965, 0.2872, 0.8407], ["O", 0.4857, 0.9848, 0.5963], ["O", 0.1328, 0.6256, 0.4714], ["Zr", 0.52, 0.3383, 0.6159], ["O", 0.7949, 0.3443, 0.6993], ["O", 0.947, 0.7494, 0.9552], ["O", 0.2979, 0.4783, 0.9601], ["O", 0.3493, 0.8229, 0.8437], ["Zr", 0.589, 0.0901, 0.5551], ["O", 0.051, 0.0219, 0.493], ["O", 0.6973, 0.2595, 0.8009], ["Al", 0.7252, 0.9671, 0.899], ["O", 0.0121, 0.5208, 0.885], ["Zr", 0.3592, 0.87, 0.5564], ["Zr", 0.6278, 0.6582, 0.9078], ["O", 0.6656, 0.4794, 0.7617], ["O", 0.9349, 0.3953, 0.6168], ["O", 0.6896, 0.8699, 0.7786], ["Zr", 0.9888, 0.3171, 0.6799], ["O", 0.8791, 0.8775, 0.4656], ["O", 0.7626, 0.9487, 0.9552], ["O", 0.1736, 0.087, 0.9718], ["O", 0.3785, 0.3786, 0.4691], ["O", 0.229, 0.6831, 0.8932], ["O", 0.3318, 0.8995, 0.9785], ["O", 0.1263, 0.6314, 0.9859], ["O", 0.4855, 0.7578, 0.9418], ["O", 0.5219, 0.2508, 0.5566], ["O", 0.0755, 0.7093, 0.6927], ["O", 0.9865, 0.4459, 0.4994], ["O", 0.5513, 0.6676, 0.6905], ["Zr", 0.8038, 0.7221, 0.8172], ["O", 0.3128, 0.744, 0.6009], ["Zr", 0.1373, 0.1074, 0.9078], ["O", 0.4539, 0.1802, 0.7235], ["O", 0.706, 0.1301, 0.7158], ["Zr", 0.1653, 0.5659, 0.7149], ["Zr", 0.3314, 0.2616, 0.7682], ["O", 0.7985, 0.516, 0.5586], ["Zr", 0.8029, 0.9909, 0.7432], ["O", 0.1277, 0.0492, 0.8399], ["Al", 0.8154, 0.1977, 0.8387], ["Zr", 0.6485, 0.8636, 0.6281], ["Zr", 0.4677, 0.5225, 0.7289], ["Zr", 0.3306, 0.6408, 0.8309], ["O", 0.5382, 0.5356, 0.5022], ["O", 0.5895, 0.5274, 0.6066], ["O", 0.0156, 0.4389, 0.7397], ["O", 0.3603, 0.2289, 0.6309], ["Zr", 0.8408, 0.5192, 0.7415], ["O", 0.1779, 0.6042, 0.7863], ["O", 0.7501, 0.8865, 0.6862], ["O", 0.5448, 0.3939, 0.6872], ["O", 0.5463, 0.7509, 0.5826], ["O", 0.6214, 0.1247, 0.9869], ["O", 0.1116, 0.2027, 0.645], ["O", 0.9798, 0.9327, 0.6318], ["Al", 0.7361, 0.2122, 0.6597], ["Zr", 0.0724, 0.4645, 0.8185], ["O", 0.4882, 0.9768, 0.5092], ["O", 0.471, 0.5713, 0.8756], ["Zr", 0.2175, 0.3418, 0.6157], ["O", 0.8757, 0.0986, 0.7922], ["O", 0.7897, 0.2738, 0.5078], ["Zr", 0.9056, 0.7696, 0.6782], ["O", 0.1306, 0.8934, 0.9137], ["O", 0.8788, 0.1467, 0.651], ["O", 0.0054, 0.2469, 0.9396], ["O", 0.9501, 0.1478, 0.5636], ["O", 0.2563, 0.0024, 0.6735], ["Zr", 0.8968, 0.3929, 0.909], ["O", 0.7386, 0.997, 0.5891], ["Zr", 0.3138, 0.8431, 0.9146], ["O", 0.4851, 0.3706, 0.7825], ["O", 0.7609, 0.5258, 0.9345], ["O", 0.3053, 0.4227, 0.7342], ["Zr", 0.0815, 0.0359, 0.6781]]}, "definitions": "The barrier for holes is the channel's valence edge less the insulator's, and that for electrons is the insulator's conduction edge less the channel's. By our own rule, the glass's valence edge passes over one filled level for every 20 anions, which in oxides usually puts it 0.2 to 0.7 eV under the highest, and with nitrogen can put it further. Its conduction edge passes over up to as many empty levels that are spread over fewer than ten atoms.", "run_times": ["r²SCAN and HSE06 on the channel's crystal in our DFT code (8 atoms): 26 s on 16 vCPUs (Intel Xeon).", "melt, quench and vibrations of the glass with PET-MAD, 6 runs (103 atoms): 2,084 to 2,220 s each on 4 vCPUs (AMD EPYC).", "r²SCAN relaxation of the glass in our DFT code, 6 runs (103 atoms): 127 to 911 s each on 16 vCPUs (AMD EPYC, Intel Xeon).", "levels of the glass in our DFT code, once with HSE06 and twice with dielectric-dependent PBE0, 6 runs (103 atoms): 203 to 425 s each on 16 vCPUs (AMD EPYC, Intel Xeon).", "melt and quench of the insulator on the channel with PET-MAD, 10 runs (216 atoms): 634 to 1,511 s each on 16 vCPUs (AMD EPYC, Intel Xeon).", "r²SCAN relaxation of the stack in our DFT code, 10 runs (216 atoms): 93 to 169 s each on 16 vCPUs (AMD EPYC, Intel Xeon)."]}